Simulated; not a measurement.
{"material": "amorphous Al₆₄Zn₃₆ oxide", "nominal_atomic_percent": {"Al": 27.59, "O": 56.9, "Zn": 15.52}, "how_its_cells_were_made": "The learned potential PET-MAD-S 1.6 cooled 6 melts of about 101 atoms (starting temperature 2800 to 3400 K) at 62 to 75 K/ps, with its pressure corrected to DFT's, to 45% of their starting temperature, and then to 300 K in a few ps. VASP, in r²SCAN+rVV10 without spin, then relaxed each glass's atoms and volume at 0 K. Springs kept the hot anions from pairing. So fast a quench leaves more disorder than a real glass has, and the composition may really crystallise or unmix.", "cell": "Number 3 of 6. One cell's values scatter about the glass's.", "atoms_in_the_cell": {"Al": 28, "O": 58, "Zn": 16}, "structure": {"method": "A learned potential's quench, last relaxed in r²SCAN+rVV10 by our DFT code.", "cubic_cell_side_angstrom": 10.634, "positions_angstrom": {"Al": [[3.07, 9.38, 7.6], [1.71, 0.49, 9.68], [3.33, 6.78, 4.19], [2.07, 6.86, 9.07], [2.97, 3.67, 5.68], [0.58, 5.46, 6.48], [2.95, 7.73, 1.32], [9.08, 4.23, 8.15], [0.37, 9.29, 2.42], [7.15, 2.62, 4.81], [8.99, 0.88, 3.24], [4.18, 2.44, 7.79], [4.56, 3.77, 3.01], [6.07, 8.16, 0.59], [3.55, 2.44, 0.36], [6.36, 6.81, 3.32], [1.25, 8.55, 5.44], [5.84, 10.59, 6.62], [8.54, 5.25, 4.49], [1.53, 1.01, 6.62], [7.85, 2.02, 0.63], [10.26, 8.84, 10.26], [10.16, 2.95, 5.53], [4.55, 9.22, 4.7], [7.7, 10.0, 9.08], [10.05, 4.18, 0.32], [7.01, 4.14, 2.3], [2.45, 5.15, 1.27]], "O": [[7.32, 4.12, 8.44], [4.44, 8.54, 1.12], [2.84, 8.4, 4.72], [1.97, 9.14, 1.68], [8.92, 5.48, 0.01], [10.52, 0.34, 2.53], [8.57, 0.31, 7.72], [3.38, 2.9, 9.3], [3.0, 5.54, 5.35], [2.65, 6.5, 0.07], [5.74, 6.63, 6.94], [10.1, 4.78, 5.07], [4.67, 1.17, 0.85], [5.66, 5.22, 2.8], [7.67, 0.97, 2.04], [10.24, 3.49, 9.3], [6.55, 1.51, 5.96], [0.23, 8.6, 4.02], [2.09, 1.44, 0.5], [9.45, 2.68, 1.05], [3.4, 7.72, 8.16], [1.21, 3.72, 6.33], [6.87, 3.51, 0.69], [5.41, 1.25, 8.17], [7.06, 7.6, 1.93], [2.77, 6.39, 2.55], [1.94, 5.41, 8.1], [6.49, 9.66, 10.44], [1.1, 1.45, 8.31], [3.13, 10.28, 9.13], [6.03, 6.79, 10.11], [4.94, 7.49, 4.03], [4.44, 3.97, 6.92], [0.19, 1.28, 5.57], [4.16, 9.98, 6.4], [3.39, 3.26, 4.07], [3.03, 1.93, 6.53], [0.88, 7.16, 6.34], [8.56, 10.24, 4.27], [7.25, 4.31, 5.27], [10.04, 8.29, 1.31], [6.13, 2.82, 3.28], [9.13, 2.9, 6.99], [3.7, 3.86, 1.4], [0.96, 4.42, 0.99], [8.8, 8.65, 9.37], [1.56, 9.83, 6.7], [7.73, 6.85, 4.49], [8.84, 2.38, 4.23], [0.15, 10.54, 10.23], [6.39, 9.42, 7.92], [7.89, 1.19, 9.77], [4.47, 10.46, 3.41], [8.4, 5.06, 2.73], [0.72, 7.92, 9.24], [8.94, 8.49, 6.38], [6.23, 9.45, 5.26], [9.78, 5.67, 7.57]], "Zn": [[3.78, 6.01, 7.06], [9.79, 1.43, 8.75], [5.55, 7.73, 8.53], [0.31, 1.52, 1.14], [7.04, 8.01, 6.26], [6.29, 4.8, 6.88], [8.96, 8.38, 4.42], [1.52, 3.53, 8.54], [3.53, 10.35, 1.75], [9.19, 10.52, 6.03], [5.05, 0.15, 9.8], [7.34, 2.02, 7.83], [8.79, 6.79, 1.39], [7.02, 5.15, 10.09], [9.85, 7.63, 7.82], [5.91, 0.7, 2.63]]}}, "density": {"method": "The volume that VASP's r²SCAN+rVV10 gave after the learned potential's quench.", "known_error": "It was 4% from the measured density (root mean square) in 45 oxide glasses and dense films.", "g_per_cm3": 3.77}, "thermal_conductivity": {"method": "Calculated by the harmonic theory of Allen and Feldman, in r²SCAN+rVV10 without spin, by our plane-wave PAW DFT code. That relaxed the cell's atoms again at its volume, to 0.003 eV/Å, and found its force constants by perturbation theory, at 500 eV and Γ. They were interpolated to 4×4×4 wavevectors, with the long-ranged forces of the Born charges. A mode's diffusivity sums its couplings to the others by the heat flux, and we gave that sum's delta function a Gaussian's standard deviation of 1.3 meV, which is four spacings of the lower half of the modes. The modes have Bose–Einstein statistics, and the structure is frozen at every temperature. Anharmonicity, the long free paths of sound waves, any electrons' heat and a film's interfaces are left out.", "known_error": "It usually reads low, and it failed its check on films. For about 55 bulk oxide glasses at room temperature, it gave a median 0.8 of the measured value, and 0.65 to 1.1 for eight in ten. About a quarter of those were measured as diffusivities, which we multiplied by our own heat capacities. For 19 oxide and nitride films the median was 0.8 too, but that range was 0.5 to 1.6, and it predicted the changes between one laboratory's films no better than assuming none. In–Zn and In–Ga–Zn oxides read 0.45 to 0.75, and no oxide of Hf or Zr could be checked. Other temperatures are nearly unchecked, and the cold values can be much lower still, as Si₃N₄'s was at 100 K.", "at_300_k_w_per_m_k": 0.979, "along_x_y_and_z_at_300_k_w_per_m_k": [0.946, 1.0, 0.987], "by_temperature_w_per_m_k": {"100 K": 0.442, "150 K": 0.648, "200 K": 0.796, "250 K": 0.902, "300 K": 0.979, "400 K": 1.08, "500 K": 1.13, "600 K": 1.17}}, "dielectric_response": {"method": "Perturbation theory in r²SCAN+rVV10 by our DFT code, on a shifted 2×2×2 mesh, with the ions' part from the harmonic modes at Γ. One soft mode can dominate that part in a cell.", "known_error": "These weren't themselves checked against measurements. In 356 oxide cells both constants were a median 2% above those of a method in VASP, whose static constant erred by about 25% against measured oxides. That one was 1.6 to 1.8 times too high for five of nine films with much La or Zr, and only 0.4 to 0.6 of the four highest measured constants, those of Nb₂O₅, SrTa₂O₆, LaLuO₃ and a bismuth borate.", "electronic_dielectric_constant": 3.03, "static_dielectric_constant": 9.6, "mean_born_charges_e": {"Al": 2.68, "O": -1.86, "Zn": 2.06}}, "run_times": ["r²SCAN+rVV10 relaxation, perturbation theory with a field and Allen–Feldman sums in our DFT code (102 atoms): 383 s on 16 vCPUs (AMD EPYC)."]}